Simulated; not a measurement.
{"formula": "MgRhAgIn", "space_group": "F-43m", "property": "orbital make-up of the electronic states", "method": {"name": "r²SCAN, with Löwdin's projections of the states", "program": "our DFT code", "known_error": "In our tests on 61 crystals, our DFT code and VASP agreed within 0.05 eV on a centre and 1 point on a share nine times in ten, but another choice of orbitals often changes a share by 10 to 60% of itself, and typically moves a centre by 0.1 eV, or by 0.3 for an early metal's d and 0.7 for a metal's p."}, "notes": ["Our DFT code projects the states on free atoms' orbitals, made orthogonal by Löwdin's method, and our own script averages over energy, so counts and shares are approximate.", "A shell's centre is the mean energy of the middle 80% of its filled states, over all its element's atoms, and its marks are the means around their 10% and 90% points. Its count includes its share of the bonds, so a formally empty shell has one too.", "Energies are from the Fermi level, and states are counted down to −12 eV, or −17 for In 5s and In 5p. A shell may have gaps between its marks, so its centre is a mean and needn't be a level. Weight in a distant band can pull a mark far out, and the centre too.", "Densities of states are of both spins, and are converged to about 5%, except beside narrow peaks and in dips. Those at the Fermi level are averaged over about 0.1 eV, so beside a steep edge they take in its tail.", "The rest of the states lies in shells that aren't named, such as most elements' outer s, or in no orbital, as between the atoms. Most metals' empty p shells aren't projected on, so their neighbours' counts and shares take in part of that weight.", "These states are calculated without spin–orbit coupling, which would split In 5p."], "values": {"filled_shells": {"Rh 4d": {"electrons_per_atom": 8.7, "centre_eV": -2.06, "lower_mark_eV": -3.6, "upper_mark_eV": -1.0}, "Ag 4d": {"electrons_per_atom": 9.8, "centre_eV": -5.65, "lower_mark_eV": -6.2, "upper_mark_eV": -4.5}, "In 5s": {"electrons_per_atom": 1.3, "centre_eV": -6.56, "lower_mark_eV": -8.3, "upper_mark_eV": -2.7}, "In 5p": {"electrons_per_atom": 2.7, "centre_eV": -3.35, "lower_mark_eV": -6.2, "upper_mark_eV": -0.6}}, "states_at_the_fermi_level_per_eV_per_atom": 0.42, "mean_states_per_eV_per_atom_in_ranges_from_the_fermi_level": {"−1.5 to 0 eV": 0.48, "−0.3 to 0 eV": 0.46, "0 to 0.3 eV": 0.39, "0 to 1.5 eV": 0.31}, "shares_at_the_fermi_level_percent": {"Rh 4d": 43, "In 5p": 31, "In 5s": 4, "Ag 4d": 4, "the rest": 18}, "states_at_the_fermi_level_per_eV_per_atom_of_its_element": {"Rh 4d": 0.73, "Ag 4d": 0.061, "In 5s": 0.071, "In 5p": 0.52}}, "structure": {"cell": {"a": 6.474}, "sites": [["Mg", "4a", 0, 0, 0], ["Rh", "4c", 0.25, 0.25, 0.25], ["Ag", "4d", 0.75, 0.75, 0.75], ["In", "4b", 0.5, 0.5, 0.5]], "relaxed_in": "r²SCAN", "starting_structure": "a calculated one from the Alexandria database"}, "ground_state": {"method": "r²SCAN", "program": "our DFT code", "energy_above_hull_meV_per_atom": 53, "magnetic_order": "none"}, "notes_on_the_results": {"notes": ["Within 1.5 eV of the Fermi level the density of states, per eV and atom and averaged over about 0.1 eV, is highest (1.38) at the lower end of that range. Within 1.5 eV of the Fermi level it is lowest (0.23) at the upper end of that range."]}, "run_times": {"this_property": ["Our DFT code, r²SCAN single point with density of states (4 atoms, 10×10×10 k-mesh, 18×18×18 k-mesh for the density of states): 21 s on 4 vCPUs (AMD EPYC)."]}}